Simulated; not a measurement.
{"formula": "Rb2NiCrSe4", "space_group": "Fddd", "property": "Bader charges", "method": {"name": "r²SCAN+rVV10, with Bader's analysis of the density", "program": "our DFT code", "known_error": "In our tests on over 100 crystals, our DFT code's and VASP's mean charges of an element differed by 0.01 e in the median, and by about 0.3 e at most, in perchlorates, where our DFT code's match a calculation with all the electrons."}, "notes": ["A Bader charge is not an oxidation state: in a salt it's usually smaller, and in an alloy it also counts how the atoms share the space.", "Our own script averages the atoms' charges, and gives any maximum of the density on a bond between two like atoms of a non-metal or metalloid to those atoms.", "The remaining notes are on the crystal's structure and ground state.", "r²SCAN's large moments can open a gap in a chalcogenide or pnictide of Fe, Co or Ni that is really a metal, as FeSe is, though a real gap may also be over twice as wide.", "r²SCAN+rVV10 can choose the wrong magnetic order, or give one to a crystal that really has none."], "caution": "The crystal's structure or ground state is in some doubt; see the notes after the results.", "structure": {"origin_choice": 2, "cell": {"a": 5.56, "b": 13.695, "c": 23.934}, "sites": [["Rb", "16g", 0.125, 0.125, 0.4445], ["Ni", "8a", 0.125, 0.125, 0.125], ["Cr", "8b", 0.125, 0.125, 0.625], ["Se", "32h", 0.1177, 0.2793, 0.9305]], "relaxed_in": "r²SCAN+rVV10", "starting_structure": "a calculated one from the Alexandria database"}, "values": {"mean_charges_e": {"Rb": 0.81, "Ni": 0.49, "Cr": 1.15, "Se": -0.82}, "mean_basin_volumes_Å3": {"Rb": 28.2, "Ni": 13.8, "Cr": 11.4, "Se": 36.6}}, "ground_state": {"method": "r²SCAN+rVV10", "program": "our DFT code", "energy_above_hull_meV_per_atom": 77, "magnetic_order": "antiferromagnetic"}, "notes_on_the_results": {"notes": ["The remaining notes are on the crystal's structure and ground state.", "In its magnetic order, a distortion strains the crystal by up to 1.1% and shifts atoms by up to 0.09 Å, which is averaged out in the structure that is given."]}, "run_times": {"this_property": ["Our DFT code, r²SCAN+rVV10 single point with Bader charges (32 atoms, 120 k-points, spin-polarised): 13 min on 16 vCPUs (Intel Xeon).", "Our DFT code, r²SCAN+rVV10 single point with Bader charges (32 atoms, 120 k-points, spin-polarised): 46 min on 32 vCPUs (Intel Xeon).", "Our DFT code, r²SCAN+rVV10 single point with Bader charges, with its SCF unconverged (32 atoms, 120 k-points, spin-polarised): 41 min on 16 vCPUs (Intel Xeon).", "Together these used 39 vCPU-hours."]}}